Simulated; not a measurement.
{"material": "amorphous Ta₇₆Nb₂₄ oxide", "family": "optical oxide films and glasses", "design": {"base": "Ta", "second": "Nb", "second_percent": 24, "third": null, "third_percent": 0, "fourth": null, "fourth_percent": 0}, "nominal_atomic_percent": {"Nb": 6.86, "O": 71.43, "Ta": 21.71}, "method": "The learned potential PET-MAD-S 1.6 cooled 6 melts of about 98 atoms (starting temperature 3900 to 4300 K) at 86 to 95 K/ps, with its pressure corrected to DFT's, to 45% of their starting temperature, and then to 300 K in a few ps. r²SCAN+rVV10 then relaxed each glass's atoms and volume at 0 K. Springs kept the hot anions from pairing. So fast a quench leaves more disorder than a real glass has, and the composition may really crystallise or unmix. VASP then calculated the cells in r²SCAN+rVV10 at one k-point, without spin. A cell counts as relaxed if no force is over 0.15 eV/Å. A learned potential proposes how the ions follow a strain or a field, and directions in which it slides are pinned. That can leave one cell's modulus a fifth too high. The moduli are Voigt's averages, an upper bound. Neighbours are counted within 1.32 times the cation's usual distance to its three nearest anions, and their means are over the cations. The mean bond length averages each kind of bond's median. The formation energy is from the elements' crystals and molecules, whose runs had their own cutoff and k-meshes, with no correction. The electrons' responses are plain r²SCAN's. The spectrum is of independent electrons on a finer mesh, with the empty bands raised by HSE06's shift. Tauc's line is fitted where α is 30,000 to 200,000 per cm, and no gap is given where it ends well below the cells' lowest transitions. The index is at 633 nm, from ε∞ in a finite field, with that spectrum's dispersion.", "check_against_measurements": {"summary": "Against measurements on dense films and bulk glasses of oxides and oxynitrides, this method's mean error, and its root-mean-square error in a change, were: density 1% low and 5% (45 cases); Young's modulus 18% low and 21% (29 cases); index 1% high and 3% (34 cases); dielectric constant κ 3% low and 37% (76 cases); Tauc gap 13% low and 23% (31 cases, and 1 with no value). Over amorphous materials of all sorts, they were 1% high and 2% for 50 bond lengths, and 1% high and 13% for 53 coordination numbers. No formation energy or thermal conductivity was compared.", "properties": {"density": {"bar": "met", "least_change_taken_as_resolved": "12%"}, "Young's modulus": {"bar": "missed, with an error in a change of 21% (23% among films), against a bar of 11% and 64% for predicting no change", "least_change_taken_as_resolved": "26%"}, "refractive index": {"bar": "missed, with an error in a change of 4.1% among films, against a bar of 3.5% and 19% for predicting no change", "least_change_taken_as_resolved": "7%"}, "dielectric constant κ": {"bar": "missed, with an error in a change of 37% (45% among films), against a bar of 15% and 90% for predicting no change", "least_change_taken_as_resolved": "57%"}, "Tauc gap": {"bar": "missed, with an error in a change of 23%, against a bar of 9% and 39% for predicting no change", "least_change_taken_as_resolved": "26%"}, "mean bond length": {"bar": "missed, with an error in a change of 2.7% among films, against a bar of 2% and 22% for predicting no change", "least_change_taken_as_resolved": "4%"}, "mean coordination number": {"bar": "missed, with an error in a change of 13% (15% among films), against a bar of 10% and 69% for predicting no change", "least_change_taken_as_resolved": "17%"}}}, "density_g_per_cm3": {"mean": 6.64, "standard_error": 0.035, "cells": 6}, "youngs_modulus_gpa": {"mean": 91.06, "standard_error": 3.782, "cells": 6}, "refractive_index": {"mean": 2.126, "standard_error": 0.011, "cells": 4}, "static_dielectric_constant": {"mean": 21.219, "standard_error": 0.804, "cells": 4}, "tauc_gap_ev": {"mean": 4.299, "standard_error": 0.084, "cells": 4}, "mean_coordination": {"mean": 5.619, "standard_error": 0.046, "cells": 6}, "mean_bond_length_angstrom": {"mean": 1.954, "standard_error": 0.006, "cells": 6}, "formation_energy_ev_per_atom": {"mean": -2.985, "standard_error": 0.005, "cells": 6}, "reuss_lower_bound_on_youngs_modulus_gpa": 82.712, "neighbours": {"Nb": {"O": {"number": 5.6, "median_distance_angstrom": 1.955}}, "O": {"Nb": {"number": 0.533, "median_distance_angstrom": 1.955}, "Ta": {"number": 1.714, "median_distance_angstrom": 1.953}}, "Ta": {"O": {"number": 5.625, "median_distance_angstrom": 1.953}}}, "spectrum": {"note": "Near and below the gap it includes the defect states that so fast a quench leaves.", "photon_energy_ev": [3.3, 3.8, 4.3, 4.8, 5.3, 5.8, 6.3, 6.8, 7.3], "epsilon_2": [0.0, 0.0, 0.029, 0.617, 2.415, 4.535, 5.6, 5.741, 5.396]}, "notes_on_the_results": {"remarks": ["HSE06's highest filled and lowest empty levels at Γ, which may be a defect's, lie 4.17, 4.29, 4.63, 4.35 eV apart in the cells. It puts the six levels on each side of the gap 1.05 eV further apart, on average, than r²SCAN does.", "Tauc's line is fitted to the cells' mean r²SCAN spectrum of independent electrons, raised by that much, where α is 30,000 to 200,000 cm⁻¹. α first reaches 10,000 cm⁻¹ at 4.50 eV and 100,000 cm⁻¹ at 5.00 eV.", "The cells' own indices are 2.128, 2.107, 2.113, 2.156, and those cells' mean density is 6.611 g/cm³."]}, "run_times": ["melt and quench on the learned potential PET-MAD-S 1.6 (with VASP's single points, to correct its pressure), 6 runs (98 atoms): 5,061 to 9,386 s each on 4 vCPUs (AMD EPYC, Intel Xeon).", "r²SCAN+rVV10 relaxation in VASP, 6 runs (98 atoms): 424 to 1,188 s each on 16 vCPUs (AMD EPYC, Intel Xeon).", "r²SCAN response to a field in VASP, 4 runs (98 atoms): 1,838 to 2,974 s each on 16 vCPUs (AMD EPYC, Intel Xeon).", "r²SCAN+rVV10 force constants in VASP, 4 runs (98 atoms): 583 to 805 s each on 16 vCPUs (AMD EPYC).", "r²SCAN+rVV10 elastic constants in VASP, 6 runs (98 atoms): 1,025 to 1,650 s each on 16 vCPUs (AMD EPYC, Intel Xeon).", "HSE06 levels in VASP, 4 runs (98 atoms): 252 to 309 s each on 16 vCPUs (AMD EPYC, Intel Xeon).", "r²SCAN optical spectrum in VASP, 4 runs (98 atoms): 658 to 973 s each on 16 vCPUs (AMD EPYC, Intel Xeon).", "r²SCAN response to a field in VASP (again, by damped steps, as the Born charges had missed their sum rule) (98 atoms): 5,507 s on 16 vCPUs (AMD EPYC)."]}